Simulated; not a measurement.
{"formula": "Ca2Pd4GaSb3", "space_group": "P-4m2", "property": "Bader charges", "method": {"name": "r²SCAN, with Bader's analysis of the density", "program": "our DFT code", "known_error": "In our tests on over 100 crystals, our DFT code's and VASP's mean charges of an element differed by 0.01 e in the median, and by about 0.3 e at most, in perchlorates, where our DFT code's match a calculation with all the electrons."}, "notes": ["Sites are numbered by element in the order of the structure's list, and are given only where an element's atoms differ by 0.05 e or more.", "A Bader charge is not an oxidation state: in a salt it's usually smaller, and in an alloy it also counts how the atoms share the space.", "Our own script averages the atoms' charges, and gives any maximum of the density on a bond between two like atoms of a non-metal or metalloid to those atoms.", "Electrons between the atoms, as in an electride, count as an atom's unless the density has a maximum there.", "The values leave out spin–orbit coupling."], "values": {"mean_charges_e": {"Ca": 1.45, "Pd": -0.74, "Ga": 0.28, "Sb": -0.08}, "charges_of_unlike_sites_e": {"Pd1": -0.54, "Pd2": -0.54, "Pd3": -0.93, "Sb1": 0.04, "Sb2": -0.14}, "mean_basin_volumes_Å3": {"Ca": 14.8, "Pd": 22.4, "Ga": 17.9, "Sb": 25.7}}, "structure": {"cell": {"a": 4.417, "c": 10.987}, "sites": [["Ca", "2g", 0, 0.5, 0.247], ["Pd", "1a", 0, 0, 0], ["Pd", "1b", 0.5, 0.5, 0], ["Pd", "2g", 0, 0.5, 0.6276], ["Ga", "1c", 0.5, 0.5, 0.5], ["Sb", "1d", 0, 0, 0.5], ["Sb", "2g", 0, 0.5, 0.8642]], "relaxed_in": "r²SCAN", "starting_structure": "a calculated one from the Alexandria database"}, "ground_state": {"method": "r²SCAN", "program": "our DFT code", "energy_above_hull_meV_per_atom": 55, "magnetic_order": "none"}, "run_times": {"this_property": ["Our DFT code, r²SCAN single point with Bader charges (10 atoms, 384 k-points): 57 s on 4 vCPUs (AMD EPYC)."]}}